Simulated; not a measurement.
{"formula": "AgAlTeSe", "space_group": "Cc", "property": "dielectric response", "method": {"name": "r²SCAN perturbation theory for the field, and r²SCAN+rVV10 finite displacements for the vibrations, at 0 K", "program": "dft", "known_error": "In our tests against measurements, in r²SCAN, electronic permittivities over 5, in transition metals' compounds, were typically 16% too high (12 crystals), and static ones under 20 in those compounds were 13% off (10, mostly measured at room temperature)."}, "notes": ["The indices and the reflectance, at normal incidence, hold well below the gap and above the vibrations, and the polarisability is by Clausius and Mossotti's relation. A single permittivity is a mean over directions, and the single index and the reflectance follow from the mean electronic permittivity. The principal indices are listed lowest first, and the birefringence is their spread.", "Tensors have x along a and y in the plane of a and b, and a Born tensor is that of the atom at its site's listed position, with a row for each direction of the field.", "The listed frequencies are harmonic, at Γ and transverse, with each degenerate set given once. Stability away from Γ wasn't calculated.", "The static permittivity is for a cell that keeps its shape, so it leaves out any part from a piezoelectric strain.", "The values leave out spin–orbit coupling.", "The remaining notes are on the crystal's structure and ground state.", "r²SCAN+rVV10 puts Cu's and Ag's filled d levels too high, so such a compound's gap is typically 0.6 to 1.1 eV too narrow, and can close."], "structure": {"cell": {"a": 8.705, "b": 8.71, "c": 7.09, "beta": 126.13}, "sites": [["Ag", "4a", 0, 0.1357, 0], ["Al", "4a", 0.023, 0.3859, 0.4986], ["Te", "4a", 0.1528, 0.1362, 0.7495], ["Se", "4a", 0.1247, 0.3927, 0.2487]], "relaxed_in": "r²SCAN+rVV10", "starting_structure": "a calculated one from the Open Quantum Materials Database"}, "values": {"static_permittivity": 9.01, "electronic_permittivity": 6.92, "ionic_permittivity": 2.09, "refractive_index": 2.63, "principal_refractive_indices": [2.592, 2.647, 2.653], "birefringence": 0.061, "reflectance_below_the_gap": 0.202, "electronic_polarisability_Å3_per_formula_unit": 17.2, "static_permittivity_tensor": [[9.08, 0, 0.23], [0, 9.09, 0], [0.23, 0, 8.86]], "electronic_permittivity_tensor": [[7.0, 0, 0.11], [0, 7.0, 0], [0.11, 0, 6.76]], "born_charges_e": [{"site": "Ag", "mean": 1.1, "tensor": [[1.19, 0.06, 0.07], [-0.06, 1.19, 0.05], [0.04, 0.02, 0.93]]}, {"site": "Al", "mean": 2.53, "tensor": [[2.49, -0.15, 0], [0.16, 2.5, -0.03], [0.03, -0.02, 2.61]]}, {"site": "Te", "mean": -1.59, "tensor": [[-1.64, 0.19, -0.51], [0.14, -1.64, 0.41], [-0.45, 0.32, -1.48]]}, {"site": "Se", "mean": -2.05, "tensor": [[-2.04, -0.11, 0.45], [-0.22, -2.05, 0.56], [0.38, 0.5, -2.06]]}], "infrared_active_frequencies_cm-1": [28, 28, 56, 59, 83, 84, 125, 128, 133, 133, 150, 155, 155, 157, 184, 295, 316, 325, 331, 341, 355], "permittivity_that_each_adds": [0.03, 0.02, 0.0, 0.0, 0.08, 0.1, 0.09, 0.09, 0.0, 0.11, 0.07, 0.0, 0.14, 0.03, 0.0, 0.4, 0.06, 0.28, 0.16, 0.34, 0.08], "other_optical_frequencies_cm-1": [], "highest_polar_longitudinal_frequency_cm-1": 369}, "ground_state": {"method": "r²SCAN+rVV10", "program": "dft", "energy_above_hull_meV_per_atom": 25, "magnetic_order": "none"}, "notes_on_the_results": {"notes": ["Of the 2.09 that the ions add to the mean permittivity, 0.40 comes from the vibration at 295 cm⁻¹ (kinetic energy 81% Al and 18% Te), 0.34 from that at 341 cm⁻¹ (85% Al and 13% Se) and 0.28 from that at 325 cm⁻¹ (88% Al). The lowest vibration that adds 0.1 or more is at 133 cm⁻¹ (62% Te and 32% Ag), and adds 0.11. The polar vibrations' mean frequency, weighted by what each adds and taken over inverse squares, is 175 cm⁻¹. That leaves out those under 83 cm⁻¹, which together add only 0.05.", "The lowest optical vibration's kinetic energy is 61% Ag, 21% Te and 16% Se, and the highest one's 89% Al and 11% Se."]}, "run_times": {"this_property": ["r²SCAN+rVV10 finite-difference Γ-point phonons with their ground state (8 atoms, 75 k-points): 64 s on 16 vCPUs (AMD EPYC).", "r²SCAN DFPT permittivity and Born charges with their ground state (8 atoms, 75 k-points, 6×6×6 k-mesh for the density and further k-points of its own for the field's response): 1.9 min on 16 vCPUs (AMD EPYC).", "Together these used 48 vCPU-minutes."]}}